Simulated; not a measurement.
{"formula": "CdO", "space_group": "Fm-3m", "property": "point defect", "of": {"defect": "Ni on Cd's site"}, "method": {"name": "HSE06 supercell at one k-point, with the atoms relaxed from where r²SCAN left them after a search in PBEsol, and corrected for its size, with r²SCAN's changes of energy in a larger supercell of 128 atoms", "program": "VASP 6.6.1, with our DFT code for the band gap and the permittivities, our DFT code for the step to the valence-band top, and pydefect 0.10.1 for the correction", "known_error": "Twelve levels of V to Ni in five semiconductors, none an oxide or halide, lay 0.2 eV too near the valence band on average and up to 0.75; those tests had no larger supercell, no relaxation in the hybrid and no host whose gap r²SCAN closes. Any check of this hybrid's levels against measurement, here or in the notes, used r²SCAN's step from the supercell's highest filled level to the valence-band top. None was repeated with the hybrid's own step, which is used here. That step is calculated in our DFT code, and is taken to be the same in VASP."}, "notes": ["Where Ni has a partly filled d or f shell, its levels are less sure, since its starting structures and spins come from semilocal functionals, and a hybrid too can misplace such a shell.", "An electron that might trap itself beside it wasn't sought. Only the nearest neighbours are listed, so longer bonds may be left out.", "The remaining notes are on the crystal's structure and ground state.", "The gap of an oxide of Zn, Cd, In or tetravalent Sn in r²SCAN is often half the real one."], "caution": "Some of these results are doubtful; see the notes after them.", "values": {"host_band_gap_eV": 0.9, "stable_charges": [2, 1, 0], "further_charges_may_be_stable": true, "transition_levels": [{"charges": "+2/+1", "above_valence_band_eV": 0.41, "below_conduction_band_eV": 0.49}, {"charges": "+1/0", "above_valence_band_eV": null, "below_conduction_band_eV": null}], "capture_of_a_carrier": {"charge_before": 2, "captures": "electron", "zero_phonon_line_eV": 0.49, "relaxation_energy_eV": 1.22, "mean_phonon_energy_meV": 48, "huang_rhys_factor": 25.2, "classical_barrier_to_nonradiative_capture_eV": 0.11, "emission_peak_if_radiative_eV": null, "emission_width_at_300_K_eV": null}}, "structure": {"cell": {"a": 4.706}, "sites": [["Cd", "4a", 0, 0, 0], ["O", "4b", 0.5, 0.5, 0.5]], "relaxed_in": "r²SCAN", "starting_structure": "a measured one from the Crystallography Open Database"}, "ground_state": {"method": "r²SCAN", "program": "our DFT code", "energy_above_hull_meV_per_atom": 0, "magnetic_order": "none"}, "notes_on_the_results": {"notes": ["Charges from +2 to −2 were calculated, in a supercell of 54 atoms whose images lie 10.0 Å apart. There, at one mean-value k-point, away from Γ, VASP relaxed 25 defect structures with PBEsol, and then, with r²SCAN, the best at each charge that the defect held. A relaxation stops, often at its first step in the second functional, once it is predicted to gain under 4 meV more in the first or 8 meV in the second, and that gain is counted. One that runs out of steps may have up to 50 meV left. The size correction (after Kumagai and Oba) uses a static permittivity of 17.4. That permittivity may not be converged.", "VASP then relaxed the perfect cell and five of the defect's structures in HSE06, on the same lattice. The perfect cell's atoms hardly moved. The valence-band top is the perfect cell's highest level, moved by HSE06's own step from its k-point to the true top, and the gap of 0.9 eV is HSE06's by our DFT code. The step from the perfect cell's highest filled level to the valence-band top is 0.07 eV, by two HSE06 runs in our DFT code on r²SCAN's structures: the perfect supercell at its one k-point, and the crystal's own cell on a k-mesh. Having only one k-point shifts that level, usually downwards through the exact exchange, and counting the step from it cancels that error.", "With r²SCAN, VASP also relaxed the states that are stable or nearly so in a larger supercell, of 128 atoms whose images lie 13.3 Å apart, and corrected them likewise. That changed their energies by −0.21 eV at +2 and −0.07 eV at +1. HSE06 wasn't run in that cell, and its energies at those charges are given the same changes.", "As the Fermi level rises through the gap, the defect's charge goes from +2 to +1, then 0. (+2/+1) lies 0.41 eV above the valence-band top and 0.49 eV below the conduction-band bottom. (+1/0) isn't settled: at a charge of 0, a further electron may well be held like the one before it, but this method can't show by how much. It isn't known whether the defect can turn negative.", "Counting from the valence-band top, the study from r²SCAN's energies, in the same gap, has (+2/+1) shallow, about 0.026 eV from the conduction-band bottom by a hydrogen-like model; (+1/0) shallow, under 0.01 eV from the conduction-band bottom by a hydrogen-like model. That study's figures are by VASP.", "At a charge of +1, with one unpaired electron and 76% of the atoms' spin on one Ni, it has 6 O at 1.94 to 2.37 Å, where Cd had 6 O at 2.35 Å. At a charge of +2, it has 6 O at 1.93 Å, where Cd had 6 O at 2.35 Å.", "In HSE06 some of the charge is in a band at a charge of −2, so that state is left out.", "The defect's own relaxation in HSE06 gained 0.01 eV at +2, 0.01 eV at +1 and 0.03 eV at 0.", "At a charge of +2 the defect can capture an electron from the conduction-band bottom, which frees 0.49 eV. The atoms then move, by 2.7 amu^½ Å in mass-weighted distance, and give 1.22 eV to phonons, which is more than that, so it gives off no light. Of that relaxation, 0.20 eV is the correction for the cell's size, mostly for the ions' polarisation beyond it. The motion and its forces are only those within the cell. By the forces that set off that motion, the phonons' mean energy is 48 meV, and so the Huang–Rhys factor is 25. The two states' parabolas cross 0.11 eV up, which is the classical barrier to capture without light. Any error in HSE06's gap passes into these energies. Stiff modes rule the phonons' mean energy, so the Huang–Rhys factor is a lower bound. This isn't the light of a transition within Ni's own d or f shells, which wasn't calculated. In our one test, HSE06 put the emission of C in GaN 0.6 eV too low.", "These further numbers aren't settled. By HSE06's own states, at +2, +1, 0 and −2, (+1/0) lies 1.06 eV inside the conduction band.", "The remaining notes are on the crystal's structure and ground state.", "Learned potentials relaxed some other structures of this formula and put them higher, and DFT didn't calculate them, so one may still be lower."]}, "run_times": {"this_property": ["Our DFT code, r²SCAN single point, 2 runs (2 atoms): 4 s (7×7×7 k-mesh) and 4 s (11×11×11 k-mesh) on 4 vCPUs (AMD EPYC).", "Our DFT code, r²SCAN single point with band energies, 3 runs (2 atoms): from 6 s (10×10×10 k-mesh, bands at 5 k-points) to 7 s (10×10×10 k-mesh, bands at 146 k-points) on 4 vCPUs (Intel Xeon), summing to 19 s.", "Our DFT code, HSE06 single point (2 atoms, 8×8×8 k-mesh): 4 s on 16 vCPUs (AMD EPYC).", "Our DFT code, r²SCAN DFPT Γ-point phonons, permittivity and Born charges with their ground state (2 atoms, 10×10×10 k-mesh, further k-points of its own for the field's response): 27 s on 4 vCPUs (Intel Xeon).", "pydefect, finite-size charge corrections, 33 runs: 2 to 3 s each on 4 vCPUs, summing to 68 s.", "Our DFT code, HSE06 single point of the perfect supercell for the step to the valence-band top (54 atoms, 1 k-point): 12 s on 16 vCPUs (Intel Xeon).", "Our DFT code, HSE06 single point with band edges for the step to the valence-band top (2 atoms, 891 k-points): 7 s on 16 vCPUs (Intel Xeon).", "Its runs, timed or not, include those on the perfect crystal, and the semilocal search for the defect's structures."]}}